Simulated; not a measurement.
{"property": "formation energy and charge levels of a defect in a 2D semiconductor or insulator", "host": "monolayer GeSe (puckered)", "formula": "GeSe", "defect": "Ge on a site of Se", "symbol": "Ge_Se", "series": ["Atoms on a site of Se, in monolayer GeSe, with what is put in changing", "Monolayers with Ge on the site of an anion, with the host changing"], "method": "Plane-wave PAW DFT in our DFT code, on a free-standing monolayer that repeats only in its plane, with no symmetry and no vibrations. r²SCAN+rVV10 made 88 rough relaxations in a cell of 48 sites at one k-point, from different sites, remade bonds, random moves and net spins, and from the lowest neutral shapes among 120 relaxations in the learned potential PET-MAD and in another. r²SCAN+rVV10 relaxed the lowest few at each charge in the main cell of 100 sites at Γ, and HSE06, which has no dispersion here, relaxed the lowest few of those, and each charge's shape at the next. r²SCAN+rVV10 also tried HSE06's lowest. rev-vdW-DF2 relaxed only r²SCAN+rVV10's lowest, or failing that HSE06's. Each of these three functionals has its own lattice, which is held. Forces were brought under 0.025 eV/Å. The charges from −2 to +2 were tried. The screened hybrid is a single point on HSE06's structure. It is r²SCAN with a share of exact exchange that follows the sheet's calculated screening, from 8% at short range to 100% at long range. Spin–orbit coupling is only in the values that name it, which are single points with any moment along the normal. Each listed charge's lowest state in the main cell was tested by our DFT code's search for lower electronic states. A charged cell is corrected to a lone defect by our own form of the dielectric-slab correction (after Komsa and others, Phys. Rev. X 4, 031044), with r²SCAN+rVV10's static polarisabilities and the far atoms' potentials.", "lab_check_and_known_error": "This kind missed its lab check for levels, sites and ionisation energies, and passed it for the type of doping. The levels were measured by tunnelling in Mo and W dichalcogenides on substrates, while these sheets are free, and are themselves uncertain by 0.1 to 0.35 eV. With spin–orbit shifts added, HSE06's one-electron levels missed 21 measured depths by 0.30 eV on average (14% of the gap, against a mark of 10%), mostly by being shallower, and ordered 87% of clearly different pairs rightly. Its charge transition levels missed 12 by 0.29 eV (15%), the screened hybrid's by 0.27 (14%), and both ordered only 55% rightly. HSE06 had the measured type of doping in 24 of 26 cases, and the site, shape or spin in 10 of 14, some of them measured on thicker crystals, and two hosts' ionisation energies missed by 3% on average. Before doubtful measurements were set aside those were 25 of 29, 10 of 15 and, for three hosts, 6%. No formation energy was checked against a measurement. In r²SCAN+rVV10, and mostly in Mo and W dichalcogenides, a cell about twice as large moved formation energies and levels by 0.02 eV on average (under 1% of the mean energy or gap), though a shallow carrier's can move by 0.2. In that functional VASP repeated 49 formation energies to 0.02 eV on average (0.7% of their mean size), and 99 levels to under 0.01 eV (0.3% of the gap). In 59 cases from across this kind, a search with three times the starts found an HSE06 state that was over 0.1 eV lower (4% of a typical gap) at 10 of 195 charges, by up to 0.85 eV, though at none in a Mo or W dichalcogenide.", "definitions": "A defect counts as named while its guests stay near their sites and no other atom leaves its own by most of a bond. Other defects of the same atoms, such as swaps, weren't searched in full. Charge transition levels are thermodynamic, between the lowest shapes and spins found at each charge, and include the weakly screened energy of charging a sheet in vacuum. Of the band gaps, only the screened hybrid's and G₀W₀'s have that energy too, so a level just beyond another method's edge (a negative depth) can be inside a free sheet's gap. The screened hybrid's depths can be a few tenths of an eV too large, as its gap is mostly wider than G₀W₀'s and lacks spin–orbit coupling. A substrate or a dielectric would narrow the gap, and make donors and acceptors shallower. A carrier spreads over the cell if its mean weight on the outer half of the atoms is over 60% of that on all. A charge that is only such a carrier isn't counted, and a method that doesn't hold a charge has no value for its levels. A defect that is positive at mid-gap acts as a donor, and one that is negative as an acceptor, while a neutral one may still be a deep trap. There two charges are given where a level lies within 0.1 eV, and a neutral defect's spread carrier counts as given up. The screening length is 2π times the in-plane polarisability. One-electron levels are Kohn–Sham eigenvalues above that method's valence band, aligned by the far atoms with no charge correction. They're among the ten bands on either side of the last filled one, less those that spread over the cell. Without spin or spin–orbit coupling each holds two electrons. HSE06's solid reservoirs have r²SCAN+rVV10's cells, which are scaled to its own minimum unless they hold layers, chains or molecules. In a limit that is rich in one of the host's elements, the monolayer sets the other's, and no further compound is considered. A method in which the monolayer is unstable against its elements has no such limits. Heights count from the bent sheet, and nearest atoms are in Å from the defect's middle, with z along the normal. Moments are Hirshfeld's. A small v is a vacancy.", "notes": ["In HSE06 and r²SCAN+rVV10 neutral Ge_Se is metastable, since the same atoms are lower as another defect, which is described at the end. No barrier between them was calculated, and no other neutral value is of that form.", "Ge_Se(+2) fits the model of its charge poorly, so its correction is less sure.", "Ge_Se(-2) fits the model of its charge poorly, so its correction is less sure.", "Ge_Se(-2) ended with another shape in rev-vdW-DF2 than it started with.", "In the screened hybrid the charge -2 is stable over less than 0.15 eV, which is within the method's error."], "host_values": {"lattice_constants_Å": {"HSE06": [3.798, 4.605], "r²SCAN+rVV10": [3.765, 4.633], "rev-vdW-DF2": [3.96, 4.285]}, "bonds_in_HSE06_Å": {"Ge–Se": [2.52, 2.57]}, "band_gap_eV": {"HSE06": 1.91, "screened hybrid": 2.65, "r²SCAN+rVV10": 1.61, "rev-vdW-DF2": 1.19, "r²SCAN+rVV10 with spin–orbit coupling": 1.57, "G₀W₀ from r²SCAN, on HSE06's structure": 2.65}, "valence_band_from_the_vacuum_eV": {"HSE06": -5.12, "screened hybrid": -5.51, "r²SCAN+rVV10": -4.99, "rev-vdW-DF2": -4.71, "r²SCAN+rVV10 with spin–orbit coupling": -4.97}, "static_screening_length_in_r²SCAN+rVV10_Å": 46.0, "carriers_trapped_by_the_perfect_sheet": {"about": "In the same cells and methods, the sheet with no defect was searched for a pair of holes or of electrons that traps itself, from joined atoms and broken bonds, and in HSE06 for a single carrier, from a few distortions. A positive depth means that they are lower trapped than in the band, and a negative one that the state is metastable. No barrier to trapping was calculated, and none of this was checked against a measurement.", "states": [{"carriers": "an electron", "structure_in_HSE06": "No bond is made or broken. The largest moment is 0.23 μB, on Ge.", "transition": "(0/-1)", "below_the_conduction_band_eV": {"HSE06": -0.34, "screened hybrid": 0.04}}, {"carriers": "two electrons", "structure_in_HSE06": "Of the host's atoms, these have drawn together: Ge–Ge from 3.94 to 2.61 Å, Ge–Se from 3.45 to 2.61 Å and Ge–Se from 3.45 to 2.74 Å. Of the host's atoms, these have drawn apart: Ge–Se from 2.57 to 3.12 Å, Ge–Se from 2.57 to 3.16 Å and Ge–Se from 2.57 to 3.47 Å. The sheet bends by 0.3 Å across the cell.", "transition": "(0/-2)", "below_the_conduction_band_eV": {"HSE06": -0.17, "screened hybrid": 0.22, "r²SCAN+rVV10": -0.33}}]}, "formation_energy_eV_per_formula_unit": {"HSE06": -0.36, "r²SCAN+rVV10": -0.17, "rev-vdW-DF2": -0.29}}, "formation_energy_when_neutral_eV": {"caution": "Some of these results are doubtful; see the notes after them.", "from diamond-structure Ge and solid Se (P3_121)": {"HSE06": 2.23, "r²SCAN+rVV10": 2.18, "rev-vdW-DF2": 2.08}, "Ge-rich": {"HSE06": 1.87, "r²SCAN+rVV10": 2.01, "rev-vdW-DF2": 1.79}, "Se-rich": {"HSE06": 2.59, "r²SCAN+rVV10": 2.35, "rev-vdW-DF2": 2.37}, "notes_on_the_results": {"caution": ["At the charge 0 the same atoms were 0.3 eV lower as another defect, in HSE06, which isn't counted."]}}, "charge_with_the_Fermi_level_at_mid_gap": {"HSE06": "0", "screened hybrid": "0", "r²SCAN+rVV10": "0", "rev-vdW-DF2": "0"}, "charges_stable_within_the_gap": {"HSE06": [0, -1], "screened hybrid": [1, 0, -1, -2]}, "charge_transition_levels": [{"transition": "(+2/+1)", "caution": "Some of these results are doubtful; see the notes after them.", "from_the_vacuum_eV": {"HSE06": -5.68, "screened hybrid": -5.82, "r²SCAN+rVV10": -5.68, "r²SCAN+rVV10 with spin–orbit coupling": -5.68}, "above_the_valence_band_eV": {"HSE06": -0.57, "screened hybrid": -0.31, "r²SCAN+rVV10": -0.69, "r²SCAN+rVV10 with spin–orbit coupling": -0.71}, "below_the_conduction_band_eV": {"HSE06": 2.47, "screened hybrid": 2.96, "r²SCAN+rVV10": 2.3, "r²SCAN+rVV10 with spin–orbit coupling": 2.27}, "notes_on_the_results": {"caution": ["The defect overlaps its images, so this value depends on the cell's size. In r²SCAN+rVV10 it moves by -0.22 eV from Γ to the zone's boundary."]}}, {"transition": "(+1/0)", "caution": "Some of these results are doubtful; see the notes after them.", "from_the_vacuum_eV": {"HSE06": -5.13, "screened hybrid": -5.21, "r²SCAN+rVV10": -5.16, "r²SCAN+rVV10 with spin–orbit coupling": -5.16}, "above_the_valence_band_eV": {"HSE06": -0.01, "screened hybrid": 0.31, "r²SCAN+rVV10": -0.17, "r²SCAN+rVV10 with spin–orbit coupling": -0.19}, "below_the_conduction_band_eV": {"HSE06": 1.92, "screened hybrid": 2.35, "r²SCAN+rVV10": 1.78, "r²SCAN+rVV10 with spin–orbit coupling": 1.76}, "notes_on_the_results": {"caution": ["At the charge 0 the same atoms were 0.3 eV lower as another defect, in HSE06, which isn't counted."]}}, {"transition": "(0/-1)", "caution": "Some of these results are doubtful; see the notes after them.", "from_the_vacuum_eV": {"HSE06": -3.88, "screened hybrid": -3.99, "r²SCAN+rVV10": -3.94, "rev-vdW-DF2": -3.99, "r²SCAN+rVV10 with spin–orbit coupling": -3.94}, "above_the_valence_band_eV": {"HSE06": 1.24, "screened hybrid": 1.53, "r²SCAN+rVV10": 1.04, "rev-vdW-DF2": 0.72, "r²SCAN+rVV10 with spin–orbit coupling": 1.03}, "below_the_conduction_band_eV": {"HSE06": 0.67, "screened hybrid": 1.13, "r²SCAN+rVV10": 0.56, "rev-vdW-DF2": 0.47, "r²SCAN+rVV10 with spin–orbit coupling": 0.54}, "notes_on_the_results": {"caution": ["At the charge 0 the same atoms were 0.3 eV lower as another defect, in HSE06, which isn't counted."]}}, {"transition": "(-1/-2)", "from_the_vacuum_eV": {"HSE06": -3.19, "screened hybrid": -3.21, "r²SCAN+rVV10": -3.17, "rev-vdW-DF2": -3.56, "r²SCAN+rVV10 with spin–orbit coupling": -3.17}, "above_the_valence_band_eV": {"HSE06": 1.92, "screened hybrid": 2.3, "r²SCAN+rVV10": 1.82, "rev-vdW-DF2": 1.15, "r²SCAN+rVV10 with spin–orbit coupling": 1.8}, "below_the_conduction_band_eV": {"HSE06": -0.02, "screened hybrid": 0.35, "r²SCAN+rVV10": -0.21, "rev-vdW-DF2": 0.03, "r²SCAN+rVV10 with spin–orbit coupling": -0.23}, "notes_on_the_results": {"caution": ["In HSE06 and the screened hybrid the perfect sheet's own level for trapped electrons is deeper than this one or within 0.2 eV of it, so in this step the defect holds them little better, if at all."]}}], "agreement_of_the_methods": "HSE06, r²SCAN+rVV10 and rev-vdW-DF2 agree on the sign of the formation energy from the elements, and span 0.15 eV, or 7% of the largest. HSE06, screened hybrid, r²SCAN+rVV10 and rev-vdW-DF2 agree on its charge at mid-gap. From the vacuum, the 3 functionals' (+2/+1) levels span 0.14 eV, or 7% of HSE06's gap. From the vacuum, the 3 functionals' (+1/0) levels span 0.08 eV, or 4% of HSE06's gap. From the vacuum, the 4 functionals' (0/-1) levels span 0.11 eV, or 6% of HSE06's gap. From the vacuum, the 4 functionals' (-1/-2) levels span 0.39 eV, or 20% of HSE06's gap.", "states": [{"charge": 2, "method": "HSE06", "net_spin_μB": 0, "structure": "One Ge lies 0.48 Å inwards and 0.47 Å sideways from a site of Se, with 3 Ge at 2.51, 2.55 and 2.66 Å and 1 Se at 2.55 Å. Of the host's atoms, these have drawn apart: Ge–Se from 2.57 to 3.29 Å. The sheet bends by 0.4 Å across the cell.", "Bader_charges_e": ["Ge +0.16"], "one_electron_levels_in_the_gap_eV": {"HSE06": ["0.78: empty, 65% on Ge, 35% on Se", "1.54: empty, 72% on Ge, 28% on Se"], "r²SCAN+rVV10 with spin–orbit coupling": ["0.28 (×2): empty", "1.12 (×2): empty"]}, "charge_correction_eV": 2.25, "nearest_atoms": ["Ge 0.00 0.00 0.49", "Ge -2.12 1.33 0.33", "Se 1.26 1.71 -0.93", "Ge 1.76 1.50 1.57", "Ge -0.44 -1.10 -1.90", "Ge 1.47 -3.13 1.21", "Ge -2.23 -3.16 1.07", "Se 1.56 -2.54 -1.27", "Se 3.56 -0.24 1.20", "Se -4.01 -0.09 0.78"], "next_states_found": [{"higher_by_eV": {"HSE06": 0.08}, "net_spin_μB": 0, "structure": "One Ge lies 0.24 Å inwards and 0.83 Å sideways from a site of Se, with 4 Ge at 2.55, 2.60, 2.63 and 2.80 Å. From it, that site's other neighbours are 1 Ge at 3.81 Å. The sheet bends by 0.6 Å across the cell."}]}, {"charge": 1, "method": "HSE06", "net_spin_μB": 1, "structure": "One Ge lies 0.51 Å inwards and 0.36 Å sideways from a site of Se, with 3 Ge at 2.51, 2.56 and 2.59 Å and 1 Se at 2.69 Å. The sheet bends by 0.3 Å across the cell.", "largest_moments_μB": ["Ge 0.34", "Ge 0.17", "Ge 0.09", "Se 0.06"], "Bader_charges_e": ["Ge +0.04"], "one_electron_levels_in_the_gap_eV": {"HSE06": ["1.42: up, empty, 74% on Ge, 26% on Se", "0.72: down, empty, 68% on Ge, 32% on Se", "1.47: down, empty, 74% on Ge, 26% on Se"], "r²SCAN+rVV10 with spin–orbit coupling": ["0.35: empty", "1.00: empty", "1.04: empty"]}, "charge_correction_eV": 0.57, "nearest_atoms": ["Ge 0.00 0.00 0.51", "Ge -2.08 1.46 0.77", "Ge 1.79 1.32 1.68", "Ge -0.24 -1.01 -1.86", "Se 1.40 1.87 -0.82", "Ge -2.09 -3.01 0.97", "Ge 1.57 -3.03 1.00", "Se 3.60 -0.36 1.16", "Se 1.70 -2.61 -1.47", "Se -3.98 -0.14 0.90", "Se -2.22 2.30 -1.52"], "next_states_found": [{"higher_by_eV": {"HSE06": 0.12}, "net_spin_μB": 1, "structure": "One Ge lies 0.35 Å inwards and 0.06 Å sideways from a site of Se, with 3 Ge at 2.52 and 2.54 (×2) Å. The sheet bends by 0.4 Å across the cell."}, {"higher_by_eV": {"HSE06": 0.48}, "net_spin_μB": 3, "structure": "One Ge lies 0.08 Å outwards and 0.19 Å sideways from a site of Se, with 3 Ge at 2.58 Å. The sheet bends by 0.2 Å across the cell."}]}, {"charge": 0, "method": "HSE06", "net_spin_μB": 0, "structure": "One Ge lies 0.42 Å inwards from a site of Se, with 3 Ge at 2.52 and 2.55 (×2) Å. The sheet bends by 0.4 Å across the cell.", "Bader_charges_e": ["Ge -0.11"], "one_electron_levels_in_the_gap_eV": {"HSE06": ["1.26: empty, 73% on Ge, 27% on Se"], "r²SCAN+rVV10 with spin–orbit coupling": ["0.90 (×2): empty"]}, "nearest_atoms": ["Ge 0.00 0.00 0.56", "Ge 1.93 1.45 1.40", "Ge -1.93 1.45 1.39", "Ge 0.00 -0.78 -1.83", "Ge -1.78 -2.68 0.76", "Ge 1.79 -2.68 0.76", "Se 1.86 2.30 -0.99", "Se -1.86 2.31 -1.00", "Se -1.94 -2.37 -1.69", "Se 1.95 -2.37 -1.69", "Se -3.83 -0.18 0.95", "Se 3.83 -0.19 0.95"], "next_states_found": [{"higher_by_eV": {"HSE06": 0.42}, "net_spin_μB": 2, "structure": "One Ge lies 0.09 Å inwards and 0.24 Å sideways from a site of Se, with 3 Ge at 2.55 Å. The sheet bends by 0.2 Å across the cell."}]}, {"charge": -1, "method": "HSE06", "net_spin_μB": 1, "structure": "One Ge lies 0.22 Å inwards and 0.22 Å sideways from a site of Se, with 3 Ge at 2.51 and 2.55 (×2) Å. The sheet bends by 0.2 Å across the cell.", "largest_moments_μB": ["Ge 0.35", "Ge 0.21", "Ge 0.06", "Ge 0.06"], "Bader_charges_e": ["Ge -0.30"], "one_electron_levels_in_the_gap_eV": {"HSE06": ["0.12: up, filled, 57% on Ge, 43% on Se", "0.63: up, filled, 67% on Ge, 33% on Se", "0.03: down, filled, 75% on Ge, 25% on Se", "0.26: down, filled, 59% on Ge, 41% on Se", "1.47: down, empty, 75% on Ge, 25% on Se"], "r²SCAN+rVV10 with spin–orbit coupling": ["0.01: filled", "0.06: filled", "0.17: filled", "0.26: filled", "0.59: filled", "1.16: empty"]}, "charge_correction_eV": 0.58, "nearest_atoms": ["Ge 0.00 0.00 0.84", "Ge 1.89 1.62 1.41", "Ge -1.88 1.62 1.41", "Ge 0.00 -0.52 -1.61", "Ge -1.76 -2.41 0.95", "Ge 1.78 -2.42 0.95", "Se 1.90 2.46 -0.99", "Se -1.89 2.47 -1.00", "Se -1.95 -2.17 -1.53", "Se 1.96 -2.17 -1.53", "Se -3.86 0.02 1.04", "Se 3.86 0.02 1.04"]}, {"charge": -2, "method": "HSE06", "net_spin_μB": 0, "structure": "One Ge lies 0.53 Å inwards and 0.29 Å sideways from a site of Se, with 5 Ge at 2.50, 2.56 (×2) and 2.77 (×2) Å. Of the host's atoms, these have drawn apart: Ge–Se from 2.57 to 3.17 Å and Ge–Se from 2.57 to 3.18 Å. The sheet bends by 0.2 Å across the cell.", "Bader_charges_e": ["Ge -0.35"], "one_electron_levels_in_the_gap_eV": {"HSE06": ["0.08: filled, 74% on Ge, 26% on Se", "0.30: filled, 57% on Ge, 42% on Se", "0.60: filled, 74% on Ge, 26% on Se"], "r²SCAN+rVV10 with spin–orbit coupling": ["0.12 (×2): filled", "0.34 (×2): filled", "0.68 (×2): filled"]}, "charge_correction_eV": 2.32, "nearest_atoms": ["Ge 0.00 0.00 0.56", "Ge 1.83 1.62 1.36", "Ge -1.83 1.62 1.36", "Ge 0.00 -0.45 -1.90", "Ge -1.61 -2.17 1.20", "Ge 1.61 -2.17 1.20", "Se -1.94 -2.11 -1.30", "Se 1.94 -2.11 -1.30", "Se 1.90 2.52 -1.02", "Se -1.91 2.52 -1.02", "Se -3.90 0.12 1.06", "Se 3.90 0.12 1.06"], "next_states_found": [{"higher_by_eV": {"HSE06": 0.04}, "net_spin_μB": 0, "structure": "One Ge lies 0.49 Å outwards and 0.38 Å sideways from a site of Se, with 5 Ge at 2.58 (×3) and 2.79 (×2) Å."}]}], "lowest_neutral_shapes_of_the_search": [{"method": "r²SCAN+rVV10, roughly, in the small cell", "above_the_lowest_eV": 0.0, "net_spin_μB": 0, "structure": "One Ge lies 0.35 Å inwards and 0.11 Å sideways from a site of Se, with 3 Ge at 2.47 and 2.53 (×2) Å. The sheet bends by 0.2 Å across the cell."}, {"method": "r²SCAN+rVV10, roughly, in the small cell", "above_the_lowest_eV": 0.29, "net_spin_μB": 2, "structure": "One Ge lies 0.23 Å sideways from a site of Se, with 3 Ge at 2.52 and 2.55 (×2) Å."}, {"method": "r²SCAN+rVV10, roughly, in the small cell", "above_the_lowest_eV": 0.34, "net_spin_μB": 0, "structure": "One Ge lies 0.06 Å inwards and 0.62 Å sideways from a site of Se, with 3 Ge at 2.59 (×2) and 2.70 Å and 1 Se at 2.71 Å. Around a taken site of Se, Ge–Ge has closed from 3.95 to 3.11 Å. The sheet bends by 0.2 Å across the cell."}, {"method": "r²SCAN+rVV10, roughly, in the small cell", "above_the_lowest_eV": 0.37, "net_spin_μB": 0, "structure": "One Ge lies 0.44 Å outwards and 0.33 Å sideways from a site of Se, with 3 Ge at 2.37, 2.57 and 2.82 Å. Around a taken site of Se, Ge–Ge has closed from 3.95 to 2.98 Å."}], "the_same_neutral_atoms_as_another_defect": {"lower_by_eV": {"HSE06": 0.28, "r²SCAN+rVV10": 0.23}, "method": "HSE06", "net_spin_μB": 0, "structure": "One Ge lies 1.08 Å beyond the sheet's outer plane of atoms, in a hollow, with 1 Se at 2.50 Å and 2 Ge at 2.53 and 2.56 Å. One Ge lies 0.59 Å inwards and 0.40 Å sideways from a site of Se, with 3 Ge at 2.54 (×2) and 2.59 Å and 1 Se at 2.55 Å. A site of Ge is empty, and around it Se–Se is 3.75 Å, against 3.79 Å in the perfect sheet. Those two sites are 2.57 Å apart. The sheet bends by 0.4 Å across the cell."}, "run_times": ["r²SCAN+rVV10 single point in our DFT code (48 atoms): 20 s on 4 vCPUs (AMD EPYC).", "r²SCAN+rVV10 rough relaxations of the search, up to eight in turn, in our DFT code, 20 runs (48 atoms): 74 to 2,341 s each on 4 vCPUs (AMD EPYC, Intel Xeon).", "relaxations with a learned potential, and not DFT (48 atoms): 5 s on one shared H100.", "relaxations with the learned potential PET-MAD, and not DFT (48 atoms): 69 s on 16 vCPUs (AMD EPYC).", "r²SCAN+rVV10 single point in our DFT code, 7 runs (100 atoms): 39 to 125 s each on 16 vCPUs (AMD EPYC, Intel Xeon).", "r²SCAN+rVV10 relaxation in our DFT code, 17 runs (100 atoms): 92 to 608 s each on 16 vCPUs (AMD EPYC, Intel Xeon).", "HSE06 single point in our DFT code (100 atoms): 10 s on one H200.", "HSE06 relaxation in our DFT code, 4 runs (100 atoms): 241 to 1,018 s each on 16 vCPUs (AMD EPYC, Intel Xeon).", "HSE06 relaxation in our DFT code, 16 runs (100 atoms): 11 to 27 s each on one H200.", "r²SCAN+rVV10 search for a lower electronic state in our DFT code, 8 runs (100 atoms): 102 to 984 s each on 16 vCPUs (AMD EPYC, Intel Xeon).", "HSE06 search for a lower electronic state in our DFT code, 5 runs (100 atoms): 28 to 40 s each on one H200.", "HSE06 search for a lower electronic state in our DFT code, 3 runs (100 atoms): 688 to 1,964 s each on 32 vCPUs (AMD EPYC, Intel Xeon).", "screened hybrid single point in our DFT code (100 atoms): 30 s on one H200.", "screened hybrid single point with a search for a lower electronic state in our DFT code (100 atoms): 54 s on one H100.", "rev-vdW-DF2 single point in our DFT code (100 atoms): 35 s on 16 vCPUs (AMD EPYC).", "rev-vdW-DF2 relaxation with a search for a lower electronic state in our DFT code, 5 runs (100 atoms): 55 to 177 s each on 16 vCPUs (AMD EPYC, Intel Xeon).", "r²SCAN+rVV10 spin–orbit single point in our DFT code (100 atoms): 13 s on one H200.", "r²SCAN+rVV10 spin–orbit single point with a search for a lower electronic state in our DFT code (100 atoms): 16 s on one H100.", "screened hybrid single point with a search for a lower electronic state in our DFT code, 4 runs (100 atoms): 45 to 94 s each on one H200.", "r²SCAN+rVV10 spin–orbit single point with a search for a lower electronic state in our DFT code, 4 runs (100 atoms): 11 to 31 s each on one H200."]}